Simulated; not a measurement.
{"formula": "Mn2RhAu6", "space_group": "C2/m", "property": "electric field gradients and quadrupole couplings", "method": {"name": "r²SCAN", "program": "dft", "known_error": "These runs use the DFT code's usual PAW data, as the ground state did."}, "notes": ["The gradients are for atoms at rest. Vzz is the tensor's principal value of largest size. A coupling is the size of eQVzz/h, for the isotope's tabulated quadrupole moment Q (Stone, IAEA, INDC(NDS)-0833, 2021). A site's number counts its element's sites in the structure's order.", "Spin–orbit coupling is left out, which can move the gradients at and beside Au. In our tests it moved some heavy elements' by next to nothing, and Bi's in Bi₂Se₃ by over half.", "The gradients are those of the magnetic state, whose order, uneven filling of the orbitals or slight distortion can give a site a gradient or an asymmetry that the structure's symmetry forbids. Where it makes a site's atoms differ, the largest is given. An NQR line leaves out the hyperfine field of that order, which would split it.", "The remaining notes are on the crystal's structure and ground state.", "r²SCAN can give a metal moments that are too large, or that the real one lacks, and can choose the wrong order."], "caution": "Some of these results are doubtful; see the notes after them.", "structure": {"cell": {"a": 12.483, "b": 3.905, "c": 6.446, "beta": 108.5}, "sites": [["Mn", "4i", 0.4467, 0, 0.6869], ["Rh", "2a", 0, 0, 0], ["Au", "4i", 0.1038, 0, 0.6631], ["Au", "4i", 0.216, 0, 0.3352], ["Au", "4i", 0.3367, 0, -0.0002]], "relaxed_in": "r²SCAN", "starting_structure": "a calculated one from the Alexandria database"}, "values": {"sites": {"Mn": {"Vzz_1e21_V_per_m2": -1.06, "asymmetry": 0.64, "isotope": "55Mn", "quadrupole_coupling_size_MHz": 8.42, "highest_NQR_line_MHz": 2.37}, "Rh": {"Vzz_1e21_V_per_m2": -4.33, "asymmetry": 0.83}, "Au1": {"Vzz_1e21_V_per_m2": 9.48, "asymmetry": 0.46, "Vzz_axis": "along b", "isotope": "197Au", "quadrupole_coupling_size_MHz": 125, "highest_NQR_line_MHz": 64.8}, "Au2": {"Vzz_1e21_V_per_m2": -7.04, "asymmetry": 0.21, "Vzz_axis": "at 81° to its shortest bond (to Mn)", "isotope": "197Au", "quadrupole_coupling_size_MHz": 93.2, "highest_NQR_line_MHz": 46.9}, "Au3": {"Vzz_1e21_V_per_m2": 6.03, "asymmetry": 0.62, "Vzz_axis": "at 48° to its shortest bond (to Mn)", "isotope": "197Au", "quadrupole_coupling_size_MHz": 79.8, "highest_NQR_line_MHz": 42.4}}}, "ground_state": {"method": "r²SCAN", "program": "dft", "energy_above_hull_meV_per_atom": 12, "magnetic_order": "antiferromagnetic"}, "notes_on_the_results": {"notes": ["By Löwdin's projections in the DFT code, Au1's d orbitals hold 9.74 electrons, and dxy + dx²−y² − (dxz + dyz)/2 − dz² is 0.00, with z along the axis of Vzz; Au2's d orbitals hold 9.74 electrons, and dxy + dx²−y² − (dxz + dyz)/2 − dz² is 0.00, with z along the axis of Vzz; Au3's d orbitals hold 9.72 electrons, and dxy + dx²−y² − (dxz + dyz)/2 − dz² is 0.00, with z along the axis of Vzz. These counts move charge from anions to cations, so they compare only between sites with like neighbours, and to about 0.03 electron. A positive imbalance makes Vzz more positive, but uneven p orbitals, which aren't counted, often outweigh it.", "The gradient at Au1, Au2 and Au3 is less sure than the known error says. Those of linear gold(I) were 11 to 38% too small, and those of square-planar gold(III) up to 1.9 mm/s off, most of all where the measured one is near zero.", "At Mn and Rh, a coarser mesh of k-points may change the gradient by up to a quarter, or by 0.04 × 10²¹ V/m² where it is small.", "Where the asymmetry is near 1, Vzz's sign and axis say little."]}, "run_times": {"this_property": ["r²SCAN single point with electric field gradients (18 atoms, 735 k-points, spin-polarised): 2.0 min on 16 vCPUs (Intel Xeon).", "r²SCAN single point with electric field gradients on a coarser k-mesh as a check (18 atoms, 320 k-points, spin-polarised): 34 s on 16 vCPUs (Intel Xeon).", "r²SCAN single point (18 atoms, 320 k-points, spin-polarised): 82 s on 16 vCPUs (AMD EPYC).", "Together these used 63 vCPU-minutes."]}}